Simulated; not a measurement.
{"formula": "CuAl5Te8", "space_group": "F-43m", "property": "relaxed structure and formation energy", "method": {"name": "r²SCAN+rVV10", "program": "dft"}, "notes": ["A learned potential took the relaxation's first steps, and DFT finished it. No distortion of lower symmetry was looked for, except any that an order of spins or orbitals brings, so the crystal may be unstable against one.", "The values with spin–orbit coupling rest on a further run, with no atom moved. All the others leave it out.", "The hull is built from a list of measured and predicted phases of these elements, in the same method. Most of those were relaxed by a learned potential and then loosely by DFT, which in a few left the potential's cell as it was.", "In our tests the cohesive energies of 22 transition metals missed by 0.4 eV per atom on average, and a compound carries its elements' errors in proportion.", "A label such as Al1 counts that element's sites, in the structure's order.", "The formation energy is relative to fcc Cu, fcc Al and trigonal Te.", "r²SCAN+rVV10 puts Cu's and Ag's filled d levels too high, so such a compound's gap is typically 0.6 to 1.1 eV too narrow, and can close.", "With spin–orbit coupling a gap in r²SCAN+rVV10 is usually too narrow, so it needn't be nearer the real one than the gap without."], "caution": "Some of these results are doubtful; see the notes after them.", "values": {"formation_energy_eV_per_atom": -0.432, "energy_above_hull_meV_per_atom": 59, "cohesive_energy_eV_per_atom": 3.5, "band_gap_eV": 0.53, "gap_is_direct": false, "least_direct_gap_eV": 0.74, "density_g_per_cm3": 5.38, "volume_Å3_per_atom": 26.88, "magnetic_order": "none", "formation_energy_with_spin_orbit_eV_per_atom": -0.424, "band_gap_with_spin_orbit_eV": 0.4, "least_direct_gap_with_spin_orbit_eV": 0.5, "dimensions_of_bonding": 3, "is_polar": false, "nearest_neighbours_Å": {"Cu–Te": 2.57, "Al–Te": 2.65}, "neighbours": {"Cu": "4 Te at 2.57 Å [CuTe₄ tetrahedron]", "Al1": "4 Te at 2.65 Å [AlTe₄ tetrahedron]", "Al2": "6 Te (3 at 2.73 and 3 at 2.86 Å) [AlTe₆ octahedron, angles 83 to 93°]", "Te1": "4 Al (1 at 2.65 and 3 at 2.86 Å)", "Te2": "1 Cu at 2.57 Å and 3 Al at 2.73 Å"}, "shortest_distances_of_other_pairs_Å": {"Al–Al": 3.82}, "lowest_mixture_of_other_formulas": [{"formula": "Al2Te3", "space_group": "P2_1/c", "share_of_atoms": 0.714, "formation_energy_eV_per_atom": -0.526, "structure_is_from": "the Materials Project"}, {"formula": "CuAlTe2", "space_group": "I-42d", "share_of_atoms": 0.286, "formation_energy_eV_per_atom": -0.398, "structure_is_from": "the Materials Project"}], "energy_above_that_mixture_meV_per_atom": 57}, "structure": {"cell": {"a": 11.46}, "sites": [["Cu", "4a", 0, 0, 0], ["Al", "4c", 0.25, 0.25, 0.25], ["Al", "16e", 0.632, 0.632, 0.632], ["Te", "16e", 0.3837, 0.3837, 0.3837], ["Te", "16e", 0.8704, 0.8704, 0.8704]], "relaxed_in": "r²SCAN+rVV10", "before_relaxation": {"source": "a calculated one from the Alexandria database", "space_group": "F-43m", "cell": {"a": 11.587}, "sites": [["Cu", "4a", 0, 0, 0], ["Al", "4c", 0.25, 0.25, 0.25], ["Al", "16e", 0.632, 0.632, 0.632], ["Te", "16e", 0.3843, 0.3843, 0.3843], ["Te", "16e", 0.8699, 0.8699, 0.8699]]}}, "notes_on_the_results": {"notes": ["With a gap as narrow as this crystal's, r²SCAN+rVV10 can put the wrong valley lowest, as it does in Ge.", "Through its 4 Te, Cu shares corners with 12 Al. Through its 4 Te, Al1 shares corners with 12 Al (Al–Te–Al 120°). Through its 6 Te, Al2 shares edges with 6 Al, and corners with 3 Cu and 3 Al (Al–Te–Al 120°).", "The crystal lies 59 meV per atom above another structure of this formula, one built by analogy with a form of CuIn₅Te₈, in space group C2. That structure has a formation energy of −0.491 eV per atom and 30.2 Å³ per atom, and is listed with 14 atoms in its primitive cell. On its own mesh of k-points, that structure's gap is 1.2 eV in r²SCAN+rVV10.", "The relaxed crystal is itself among the listed phases, one built by analogy.", "No moments survive from a start with parallel spins.", "The band gap is indirect, from a point near k = (0.49, 0.49, 0) to Γ. The least direct gap lies at Γ. Here k is in the reciprocal axes of the conventional cell."], "on_the_method": {"known_error": "On compounds with a large volume per atom in our tests, it missed measured formation enthalpies by 0.06 eV per atom and volumes by 1.7% on average. Its competing phases and elements may have used any of our builds. Put on one zero, their energies agreed within 0.13 meV per atom in nine of ten, but about one magnetic run in fifty ended in another state."}}, "run_times": {"relaxation_and_ground_state": ["The learned potential PET-MAD, first guess at the structure, which DFT may not use (14 atoms): 12 s on 4 vCPUs (AMD EPYC).", "r²SCAN+rVV10 single point, 4 runs (14 atoms): from 5 s (3×3×3 k-mesh) to 9 s (3×3×3 k-mesh, spin-polarised) on 4 vCPUs (AMD EPYC), summing to 30 s.", "r²SCAN+rVV10 relaxation (14 atoms, 4×4×4 k-mesh, 5 steps): 8 s on 16 vCPUs (AMD EPYC).", "r²SCAN+rVV10 single point with band energies (14 atoms, 4×4×4 k-mesh, bands at 33 k-points): 8 s on 16 vCPUs (AMD EPYC).", "r²SCAN+rVV10 single point with band energies, 2 runs (14 atoms, 4×4×4 k-mesh): 10 s (bands at 11 k-points) and 13 s (bands at 19 k-points) on 4 vCPUs (AMD EPYC).", "r²SCAN+rVV10+SOC single point with band energies, 2 runs (14 atoms, 3×3×3 k-mesh): 19 s (bands at 8 k-points) and 23 s (with a search for the band edges over many further k-points) on 16 vCPUs (Intel Xeon).", "Together these used 20 vCPU-minutes."]}}